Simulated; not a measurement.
{"formula": "Ca5LaGa6", "space_group": "Cmmm", "property": "orbital make-up of the electronic states", "method": {"name": "r²SCAN, with Löwdin's projections of the states", "program": "our DFT code", "known_error": "In our tests on 61 crystals, our DFT code and VASP agreed within 0.05 eV on a centre and 1 point on a share nine times in ten, but another choice of orbitals often changes a share by 10 to 60% of itself, and typically moves a centre by 0.1 eV, or by 0.3 for an early metal's d and 0.7 for a metal's p."}, "notes": ["Our DFT code projects the states on free atoms' orbitals, made orthogonal by Löwdin's method, and our own script averages over energy, so counts and shares are approximate.", "A shell's centre is the mean energy of the middle 80% of its filled states, over all its element's atoms, and its marks are the means around their 10% and 90% points. Its count includes its share of the bonds, so a formally empty shell has one too.", "Energies are from the Fermi level, and states are counted down to −12 eV, or −17 for La 5d, Ga 4s and Ga 4p. A shell may have gaps between its marks, so its centre is a mean and needn't be a level. Weight in a distant band can pull a mark far out, and the centre too.", "Densities of states are of both spins, and are converged to about 5%, except beside narrow peaks and in dips. Those at the Fermi level are averaged over about 0.1 eV, so beside a steep edge they take in its tail.", "The rest of the states lies in shells that aren't named, such as most elements' outer s, or in no orbital, as between the atoms. Most metals' empty p shells aren't projected on, so their neighbours' counts and shares take in part of that weight.", "The empty d shell of Ca is projected on for the shares, and not for the counts.", "The d shells of Ca and La are wide enough to take in part of the neighbours' states, so their weight in the filled states and at the Fermi level can be too high.", "The f shell of La is empty in the free atom, so its count is mixed in from other states, and its weight in the filled states and at the Fermi level depends much on the projection."], "values": {"filled_shells": {"La 5d": {"electrons_per_atom": 2.4, "centre_eV": -2.17, "lower_mark_eV": -5.9, "upper_mark_eV": -0.3}, "La 4f": {"electrons_per_atom": 0.2, "centre_eV": -1.01, "lower_mark_eV": -3.7, "upper_mark_eV": -0.1}, "Ga 4s": {"electrons_per_atom": 1.5, "centre_eV": -5.87, "lower_mark_eV": -7.0, "upper_mark_eV": -3.3}, "Ga 4p": {"electrons_per_atom": 2.5, "centre_eV": -1.47, "lower_mark_eV": -4.0, "upper_mark_eV": -0.4}}, "states_at_the_fermi_level_per_eV_per_atom": 0.48, "mean_states_per_eV_per_atom_in_ranges_from_the_fermi_level": {"−1.5 to 0 eV": 0.61, "−0.3 to 0 eV": 0.49, "0 to 0.3 eV": 0.42, "0 to 1.5 eV": 0.49}, "shares_at_the_fermi_level_percent": {"Ga 4p": 50, "Ca 3d": 27, "La 5d": 13, "Ga 4s": 4, "La 4f": 2, "the rest": 4}, "states_at_the_fermi_level_per_eV_per_atom_of_its_element": {"Ca 3d": 0.31, "La 5d": 0.74, "La 4f": 0.11, "Ga 4s": 0.041, "Ga 4p": 0.48}}, "structure": {"cell": {"a": 5.206, "b": 15.616, "c": 7.321}, "sites": [["Ca", "2a", 0, 0, 0], ["Ca", "4i", 0, 0.3354, 0], ["Ca", "4j", 0, 0.3291, 0.5], ["La", "2d", 0, 0, 0.5], ["Ga", "4l", 0, 0.5, 0.2448], ["Ga", "8n", 0, 0.1679, 0.2392]], "relaxed_in": "r²SCAN", "starting_structure": "a calculated one from the Alexandria database"}, "ground_state": {"method": "r²SCAN", "program": "our DFT code", "energy_above_hull_meV_per_atom": 74, "magnetic_order": "none"}, "notes_on_the_results": {"notes": ["Within 1.5 eV of the Fermi level the density of states, per eV and atom and averaged over about 0.1 eV, is highest (0.87) at the lower end of that range. Within 1.5 eV of the Fermi level it is lowest (0.40) at +0.20 eV."]}, "run_times": {"this_property": ["Our DFT code, r²SCAN single point with density of states, 2 runs (12 atoms, 245 k-points, 1,521-point k-mesh for the density of states): 41 s each on 16 vCPUs (AMD EPYC).", "Of these, the runs added for the analysis of the shells (methods run: r²SCAN) used 11 vCPU-minutes.", "Of these, the runs added for the analysis of the Fermi level (methods run: r²SCAN) used 11 vCPU-minutes.", "A calculation may also rest on runs that weren't added for it."]}}